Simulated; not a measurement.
{"formula": "Zn3Rh3O8", "space_group": "R-3m", "property": "a calculation that gave no result", "of": {"calculation": "magnetocrystalline anisotropy", "settings": {"functional": "r2SCAN", "self-consistent": false}}, "method": {"name": "magnetocrystalline anisotropy, for the crystal as relaxed in r²SCAN", "program": "dft"}, "notes": ["The remaining notes are on the crystal's structure and ground state.", "Without a U, r²SCAN can turn an insulating oxide or halide with moments into a metal.", "r²SCAN can give a metal moments that are too large, or that the real one lacks, and can choose the wrong order."], "caution": "The crystal's structure or ground state is in some doubt; see the notes after the results.", "structure": {"cell": {"a": 6.061, "c": 14.441}, "sites": [["Zn", "3a", 0, 0, 0], ["Zn", "6c", 0, 0, 0.3812], ["Rh", "9d", 0.5, 0, 0.5], ["O", "6c", 0, 0, 0.241], ["O", "18h", 0.1554, 0.8446, 0.0901]], "relaxed_in": "r²SCAN", "starting_structure": "a calculated one from the Alexandria database"}, "ground_state": {"method": "r²SCAN", "program": "dft", "energy_above_hull_meV_per_atom": 9, "magnetic_order": "antiferromagnetic", "kind_of_order_is_decided_in_this_method": false}, "notes_on_the_results": {"notes": ["The anisotropy is not settled, since the spins' response to spin–orbit coupling could not be solved.", "The remaining notes are on the crystal's structure and ground state.", "The magnetic order is undecided, since the lowest states are too close to rank with confidence."]}, "run_times": {"this_calculation": ["r²SCAN single point with force-theorem magnetic anisotropy, stopped by an error (28 atoms, 196 k-points, spin-polarised): 77 s on 16 vCPUs (AMD EPYC)."]}}